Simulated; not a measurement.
{"formula": "Ti2C", "space_group": "Pnma", "property": "optical response and colour of a metal", "method": {"name": "r²SCAN", "program": "our DFT code", "known_error": "In our tests on 21 metals, its reflectance near 633 nm missed the measured one by 4 percentage points in the median, but by 19 to 28 in copper, TiN and AuAl₂, and in an earlier test by 38 in VN."}, "notes": ["The spectrum is that of independent particles, without local fields or spin–orbit coupling. The free electrons' damping isn't calculated, but taken as 0.1 eV. The transitions between bands are smeared by 0.1 eV, and their lifetimes, which would smooth peaks and dips, are left out.", "A reflectance is a flat surface's at normal incidence, and the colour is that of its mirror reflection in daylight. They and ε are means over polarisations. The film is free-standing and has that mean ε, and the sunlight is AM1.5G. The sphere is far smaller than the wavelength, and a value for a range is a mean over photon energy. The dip is the lowest clear local minimum from 390 to 750 nm, and its place is only rough.", "The lowest plasmon is taken as the first energy at which ε₁ rises through zero with an ε₂ under 2, or under 5 if that zero is sharp. The strongest peak of energy loss can lie far higher. Over 8 eV ε₁ often grazes zero, so the plasmon can be many eV wide, and another zero could have counted. Its energy hasn't been tested against measurement."], "caution": "The crystal's structure or ground state is in some doubt; see the notes after the results.", "values": {"unscreened_plasma_energy_of_free_electrons_eV": 3.06, "least_unscreened_plasma_energy_over_polarisations_eV": 2.52, "polarisation_of_plasmon_and_onset": "along b", "lowest_plasmon_eV": 15.55, "interband_onset_eV": null, "reflectance_percent": {"450 nm": 42, "550 nm": 39, "633 nm": 42, "650 nm": 43}, "permittivity_at_633_nm": {"ε1": 3.6, "ε2": 13}, "dip_in_reflectance": {"wavelength_nm": 530, "reflectance_percent": 39}, "interband_ε2": {"0.5 eV": 47, "0.75 eV": 41, "1 eV": 26, "1.25 eV": 22, "1.5 eV": 15, "2 eV": 12, "3 eV": 14, "5 eV": 8.2}, "colour_CIELAB": {"L*": 69, "a*": 3, "b*": -3, "C*": 4}, "sunlight_absorbed_by_an_opaque_piece_percent": 51, "daylight_through_a_10_nm_film_percent": 36, "width_of_hyperbolic_range_eV": 0.0, "absorption_of_a_small_sphere_in_water_um2_per_um3": {"400 to 700 nm": 13, "700 to 1350 nm": 7.5}, "mean_interband_ε2_from_800_to_2500_nm": 29}, "structure": {"cell": {"a": 10.123, "b": 3.132, "c": 5.014}, "sites": [["Ti", "4c", 0.0204, 0.25, 0.2405], ["Ti", "4c", 0.2268, 0.25, 0.8519], ["C", "4c", 0.3714, 0.25, 0.552]], "relaxed_in": "r²SCAN", "starting_structure": "a calculated one from the Alexandria database"}, "ground_state": {"method": "r²SCAN", "program": "our DFT code", "energy_above_hull_meV_per_atom": 26, "magnetic_order": "none"}, "repeats": [{"of": "a metal's optical spectrum", "report": ["Where the record gives no value, any figure that this repeat has for it isn't a value either.", "Optical spectrum by independent particles, in VASP with r²SCAN, on the structure that r²SCAN relaxed in our DFT code, without local fields or spin–orbit coupling. It takes from our DFT code what the highest bands add to ε₁. The free electrons' damping isn't calculated, but taken as 0.1 eV. VASP smears the transitions by 0.25 eV, against 0.1 in our DFT code, so more of the lowest ones' absorption can show at 0.5 eV.", "The free electrons' plasma energy is 2.91 eV (2.4 along a, 3.7 along b and 2.4 along c). The plasmon is given for light polarised along b, where the crystal conducts best. That polarisation's ε₁ first rises through zero at 1.48 eV, but with an ε₂ of 13 that is too damped to count as a plasmon. The lowest zero that is sharp, or has little loss, is the plasmon at 16.43 eV.", "The transitions between bands give a mean ε₂ of 49 at 0.5 eV, 28 at 1 eV, 13 at 2 eV, 13 at 3 eV and 8.4 at 5 eV. Up to 8 eV, it has a peak of 11 at 5.9 eV. For light polarised along b, their ε₂ is already over 1 at 0.3 eV, the lowest energy that is looked at, so no onset is given. A clear window, in which it stays under 1 just above the plasmon, is looked for only where the plasmon lies under 5 eV.", "At 633 nm (1.96 eV) the mean ε is 4.0 + 13i, which carries no surface plasmon at this wavelength, so that the quality −ε₁/ε₂ counts as 0, and a flat surface reflects 42%, as a mean over polarisations. By axis it reflects 42% along a, 37% along b and 47% along c, a contrast of 10 points.", "It reflects 42% at 450 nm, 39% at 550 nm and 42% at 650 nm, with a dip to 39% at 534 nm. In daylight that is a lightness L* of 70, with a* = 2 (red is positive and green negative) and b* = −2 (yellow is positive and blue negative), for a chroma of 3.", "An opaque piece absorbs 51% of sunlight (AM1.5G), and a free film 10 nm thick, with its ε averaged over directions, would pass 35% of daylight.", "A sphere of it in water, far smaller than the wavelength, has a cross-section for absorption, in μm² for each μm³, of 14 from 400 to 700 nm and 7.3 from 700 to 1350 nm, as means over photon energy. It has no strong, clear peak between 0.5 and 5 eV, but rises to 47 by 5 eV. The sphere's plasmon needs ε₁ near −3.5 and a small ε₂.", "From 800 to 2500 nm the transitions between bands give a mean ε₂ of 30. Within that range their ε₂ is 49 at 0.5 eV, 39 at 0.75 eV, 28 at 1 eV, 21 at 1.25 eV and 16 at 1.5 eV.", "From 0.3 eV, the lowest energy that is looked at, to 1.52 eV, ε₁ is negative for one polarisation and positive for another, and that is the widest of several such stretches. But to count as hyperbolic it has to be larger in size than ε₂ in both, and no such range is 0.05 eV wide. Within that stretch it comes nearest at 0.64 eV, where ε is −0.72 + 65i along a, −8.6 + 36i along b and 9.0 + 39i along c.", "These values are from the mean of the spectra on several k-meshes, whose plasma energies are 2.9, 2.9 and 2.9 eV."]}], "notes_on_the_results": {"notes": ["The free electrons' plasma energy is 3.06 eV (2.7 along a, 3.8 along b and 2.5 along c). The plasmon is given for light polarised along b, where the crystal conducts best. That polarisation's ε₁ first rises through zero at 1.48 eV, but with an ε₂ of 12 that is too damped to count as a plasmon. The lowest zero that is sharp, or has little loss, is the plasmon at 15.55 eV.", "Up to 8 eV, the mean ε₂ of the transitions between bands has local peaks of 14 at 3.4 eV and 12 at 5.8 eV. For light polarised along b, the ε₂ of the transitions between bands is already over 1 at 0.3 eV, the lowest energy that is looked at, so no onset is given. A clear window, in which it stays under 1 just above the plasmon, is looked for only where the plasmon lies under 5 eV.", "At 633 nm, by axis, ε is 3.6 + 13i along a, 4.0 + 9.2i along b and 3.1 + 16i along c. Depending on the polarisation, it reflects 43% along a, 35% along b and 47% along c, a contrast of 12 points.", "The absorption of a small sphere of it in water has no strong, clear peak between 0.5 and 5 eV, but rises to 48 μm² per μm³ by 5 eV. The sphere's plasmon needs ε₁ near −3.5 and a small ε₂.", "From 0.3 eV, the lowest energy that is looked at, to 1.53 eV, ε₁ is negative for one polarisation and positive for another, and that is the widest of several such stretches. But to count as hyperbolic it has to be larger in size than ε₂ in both, and no such range is 0.05 eV wide. Within that stretch it comes nearest at 1.19 eV, where ε is −7.6 + 24i along a, −5.1 + 19i along b and 9.2 + 28i along c.", "The remaining notes are on the crystal's structure and ground state.", "Another structure of this formula, one from the Materials Project in space group Fd-3m, lies 21 meV per atom below the crystal."]}, "run_times": {"this_property": ["Our DFT code, r²SCAN single point with independent-particle optics (12 atoms, 360 k-points, 91 empty bands): 34 min on 4 vCPUs (AMD EPYC)."]}}